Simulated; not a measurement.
{"formula": "NaVCl2F4", "space_group": "C2/m", "property": "orbital make-up of the electronic states", "method": {"name": "r²SCAN, with Löwdin's projections of the states", "program": "our DFT code", "known_error": "In our tests on 61 crystals, our DFT code and VASP agreed within 0.05 eV on a centre and 1 point on a share nine times in ten, but another choice of orbitals often changes a share by 10 to 60% of itself, and typically moves a centre by 0.1 eV, or by 0.3 for an early metal's d and 0.7 for a metal's p."}, "notes": ["Our DFT code projects the states on free atoms' orbitals, made orthogonal by Löwdin's method, and our own script averages over energy, so counts and shares are approximate.", "A shell's centre is the mean energy of the middle 80% of its filled states, over all its element's atoms, and its marks are the means around their 10% and 90% points. Its count includes its share of the bonds, so a formally empty shell has one too.", "What a shell has below the lowest energy that is counted, as in the 2s bands of N, O and F, is left out, so its count can be short.", "Energies are from the valence-band top, and states are counted down to −12 eV. A shell may have gaps between its marks, so its centre is a mean and needn't be a level. Weight in a distant band can pull a mark far out, and the centre too.", "The shares of the highest filled and the lowest empty state are means over any states that are degenerate with them. Those within 0.3 eV can differ, since a flatter band nearby can outweigh that state.", "The rest of the states lies in shells that aren't named, such as most elements' outer s, or in no orbital, as between the atoms. Most metals' empty p shells aren't projected on, so their neighbours' counts and shares take in part of that weight.", "The remaining notes are on the crystal's structure and ground state.", "The gap of a halide in r²SCAN is typically 25 to 35% too narrow, by our tests."], "values": {"filled_shells": {"V 3d": {"electrons_per_atom": 2.8, "centre_eV": -4.12, "lower_mark_eV": -5.4, "upper_mark_eV": -2.0}, "Cl 3p": {"electrons_per_atom": 5.3, "centre_eV": -0.76, "lower_mark_eV": -3.1, "upper_mark_eV": -0.1}, "F 2p": {"electrons_per_atom": 5.5, "centre_eV": -3.35, "lower_mark_eV": -5.0, "upper_mark_eV": -1.8}}, "shares_within_0.3_eV_of_the_valence_band_top_percent": {"Cl 3p": 83, "F 2p": 12, "V 3d": 4}, "shares_within_0.3_eV_of_the_conduction_band_bottom_percent": {"V 3d": 71, "Cl 3p": 15, "F 2p": 13, "the rest": 2}, "shares_of_the_highest_filled_state_percent": {"Cl 3p": 98, "F 2p": 2}, "shares_of_the_lowest_empty_state_percent": {"V 3d": 74, "F 2p": 14, "Cl 3p": 10, "the rest": 2}}, "structure": {"cell": {"a": 11.621, "b": 5.693, "c": 5.69, "beta": 118.11}, "sites": [["Na", "2a", 0, 0, 0], ["V", "2d", 0, 0.5, 0.5], ["Cl", "4i", 0.2809, 0, 0.3002], ["F", "8j", 0.0033, 0.2782, 0.725]], "relaxed_in": "r²SCAN", "starting_structure": "a calculated one, made by putting other elements into a structure from the Materials Project or the Crystallography Open Database and relaxing it with the learned potential PET-OMat"}, "ground_state": {"method": "r²SCAN", "program": "our DFT code", "energy_above_hull_meV_per_atom": 31, "magnetic_order": "none"}, "run_times": {"this_property": ["Our DFT code, r²SCAN single point with density of states (8 atoms, 5×5×5 k-mesh, 11×11×11 k-mesh for the density of states): 28 s on 16 vCPUs (Intel Xeon)."]}}